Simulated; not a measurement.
{"formula": "V", "space_group": "Im-3m", "property": "plasma frequency and Fermi velocity", "method": {"name": "r²SCAN", "program": "The DFT code and BoltzTraP2 26.3.1", "known_error": "In our tests on 28 metals, its plasma frequencies missed the measured ones by 13% in the median and were mostly too high, most of all in the magnets Fe and FeSn, at 1.7 and 2.6 times the measured."}, "notes": ["BoltzTraP2 interpolated the bands from 455 irreducible k-points. The sums over the Fermi surface are at 300 K, without spin–orbit coupling. The plasma frequency is Drude's, unscreened. All electrons are taken to have one mean free path λ, which isn't calculated. Correlations that make electrons heavier are left out."], "values": {"plasma_frequency_eV": 8.26, "rms_fermi_velocity_1e5_m_per_s": 4.57, "resistivity_times_mean_free_path_1e-16_ohm_m2": 3.52}, "measured": ["Measured: plasma energy 4.92 eV (from infrared Drude fit, optical).", "Measured: plasma energy 5.2 eV."], "structure": {"cell": {"a": 2.982}, "sites": [["V", "2a", 0, 0, 0]], "relaxed_in": "r²SCAN", "starting_structure": "a measured one from the Crystallography Open Database"}, "ground_state": {"method": "r²SCAN", "program": "dft", "energy_above_hull_meV_per_atom": 0, "magnetic_order": "none"}, "run_times": {"this_property": ["r²SCAN single point with band energies, 3 runs (1 atom, 15×15×15 k-mesh): from 1 s (bands at 195 k-points) to 2 s (bands at 455 k-points) on 4 vCPUs (AMD EPYC), summing to 4 s.", "BoltzTraP2, band interpolation and Boltzmann transport, 2 runs (1 atom, 3 bands): 7 s (195 irreducible k-points) and 9 s (455 irreducible k-points) on 4 vCPUs (Intel Xeon).", "Together these used 80 vCPU-seconds."]}}